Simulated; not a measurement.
{"formula": "Sm2Ti2O5S2", "space_group": "I4/mmm", "property": "point defect", "of": {"defect": "Sm vacancy"}, "method": {"name": "HSE06 supercell at one k-point, with the atoms held where r²SCAN left them after a search in PBEsol, and corrected for its size", "program": "VASP 6.6.1, with our DFT code for the band gap and the permittivities, and pydefect 0.10.1 for the correction"}, "notes": ["Charges from +1 to −3 were calculated, in a supercell of 99 atoms whose images lie 11.4 Å apart. There, at one mean-value k-point, away from Γ, VASP relaxed 27 defect structures with PBEsol, and then, with r²SCAN, the best at each charge that the defect held. A relaxation stops, often at its first step in the second functional, once it is predicted to gain under 4 meV more in the first or 8 meV in the second, and that gain is counted. One that runs out of steps may have up to 50 meV left. The size correction (after Kumagai and Oba) uses a static permittivity of 24 to 59 by axis.", "At a charge of −1 or above, the vacancy's holes can bond the anions around it in many ways. So further starting structures brought those anions together, or moved one towards the empty site. The most promising new structures, if any, were also relaxed in r²SCAN, and count where it finds them clearly lower. A still lower one isn't ruled out.", "Only the nearest neighbours are listed, so longer bonds may be left out.", "The remaining notes are on the crystal's structure and ground state.", "Sm is calculated as trivalent, with its 4f electrons held in the core, so their moment and levels are left out. Its PAW file is pslibrary's, regenerated with an added f projector that was set by agreement with VASP.", "Sm's empty 4f level may really lie below the conduction band, and narrow the gap.", "The gap in r²SCAN is typically 20 to 30% too narrow, by our tests."], "caution": "Some of these results are doubtful; see the notes after them.", "values": {"host_band_gap_eV": 1.98, "stable_charges": null, "transition_levels": [{"charges": "+1/-3", "above_valence_band_eV": null, "below_conduction_band_eV": null}]}, "structure": {"cell": {"a": 3.816, "c": 23.136}, "sites": [["Sm", "4e", 0, 0, 0.3344], ["Ti", "4e", 0, 0, 0.0776], ["O", "2a", 0, 0, 0], ["O", "8g", 0, 0.5, 0.0972], ["S", "4e", 0, 0, 0.2038]], "relaxed_in": "r²SCAN", "starting_structure": "a measured one from the Crystallography Open Database"}, "ground_state": {"method": "r²SCAN", "program": "our DFT code", "energy_above_hull_meV_per_atom": 0, "magnetic_order_without_4f_moments": "none"}, "notes_on_the_results": {"notes": ["VASP then ran HSE06 on four of the defect's structures and on the perfect cell, with the atoms held. Those are the states that were stable in r²SCAN or might become so, and the hybrid hasn't tested any other charge. The valence-band top is the perfect cell's highest level, moved by r²SCAN's step from its k-point to the true top, and the gap of 2.0 eV is HSE06's by our DFT code. The 4f electrons of Sm are held in the core, so any band edge, level or trapping that they would bring is left out.", "As the Fermi level rises through the gap, the defect's charge seems to go from +1 to −3. (+1/−3) isn't settled: at a charge of 0, its electron might trap itself in so polar a crystal, and no distortion that would trap it was calculated. Whatever that state's energy, the charges +1 and −1 cross 1.10 eV above the valence-band top and 0.87 eV below the conduction-band bottom, so the donor level is at least that deep. The charge of −3 may not be stable at all, since the state at a charge of 0 may lie lower.", "Counting from the valence-band top, the study from r²SCAN's energies, in the same gap, has (+1/−3) unsettled at 0.85 eV.", "At a charge of −3, its 4 nearest O (at first 2.48 Å away) move about 0.2 Å outwards, and its 5 nearest S (at first 2.84 to 3.02 Å away) move by under 0.05 Å on average. At a charge of +1, one S atom nearby moves 2.2 Å towards the site, and then has 2 S at 2.10 Å.", "At a charge of +1, HSE06 leaves a force of 0.7 eV/Å, net of any in the perfect cell, on an atom, so that state might gain up to some tenths of an eV by relaxing.", "These further numbers aren't settled. By HSE06's own states, at +1, −1, −2 and −3, (+1/−3) lies 0.95 eV above the valence-band top."], "on_the_method": {"known_error": "This sort of defect wasn't checked systematically, but donors' levels deeper than 0.1 eV were 0.3 eV from measured ones on average, and anion vacancies' 0.5 eV."}}, "run_times": {"this_property": ["Our DFT code, r²SCAN single point (11 atoms, 49 k-points): 6 s on 4 vCPUs (AMD EPYC).", "Our DFT code, HSE06 single point with band energies (11 atoms, 147 k-points, bands at 1 k-point): 1.9 min on 16 vCPUs (AMD EPYC).", "Our DFT code, r²SCAN single point with band energies (11 atoms, 144 k-points, bands at 4 k-points): 11 s on 4 vCPUs (AMD EPYC).", "Our DFT code, r²SCAN DFPT Γ-point phonons, permittivity and Born charges with their ground state (11 atoms, 128 k-points, 512-point k-mesh for the field's response in a reduced basis, 1,536-point k-mesh for the sum of the electric susceptibility): 7.8 min on 16 vCPUs (AMD EPYC).", "pydefect, finite-size charge corrections, 44 runs: 2 to 7 s each on 4 vCPUs (Intel Xeon), summing to 1.9 min.", "Its runs, timed or not, include those on the perfect crystal, and the semilocal search for the defect's structures."]}}